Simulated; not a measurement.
{"formula": "Mg2GaSn2", "space_group": "Cmc2_1", "property": "orbital make-up of the electronic states", "method": {"name": "r²SCAN, with Löwdin's projections of the states", "program": "our DFT code", "known_error": "In our tests on 61 crystals, our DFT code and VASP agreed within 0.05 eV on a centre and 1 point on a share nine times in ten, but another choice of orbitals often changes a share by 10 to 60% of itself, and typically moves a centre by 0.1 eV, or by 0.3 for an early metal's d and 0.7 for a metal's p."}, "notes": ["Our DFT code projects the states on free atoms' orbitals, made orthogonal by Löwdin's method, and our own script averages over energy, so counts and shares are approximate.", "A shell's centre is the mean energy of the middle 80% of its filled states, over all its element's atoms, and its marks are the means around their 10% and 90% points. Its count includes its share of the bonds, so a formally empty shell has one too.", "Energies are from the Fermi level, and states are counted down to −17 eV. A shell may have gaps between its marks, so its centre is a mean and needn't be a level. Weight in a distant band can pull a mark far out, and the centre too.", "Densities of states are of both spins, and are converged to about 5%, except beside narrow peaks and in dips. Those at the Fermi level are averaged over about 0.1 eV, so beside a steep edge they take in its tail.", "The rest of the states lies in shells that aren't named, such as most elements' outer s, or in no orbital, as between the atoms. Most metals' empty p shells aren't projected on, so their neighbours' counts and shares take in part of that weight.", "These states are calculated without spin–orbit coupling, which would split Sn 5p.", "The remaining notes are on the crystal's structure and ground state.", "r²SCAN puts grey tin, the reference for Sn, about 0.1 eV per atom too far below white tin, the metal (against the real difference in Mehl et al., arXiv:2010.07168). So a metal's formation energy can be about 0.1 eV too high for each Sn atom, as our fit to measured intermetallics also finds, with a wide scatter. That changes its energy above the hull only where elemental Sn is a competing phase."], "values": {"filled_shells": {"Ga 4s": {"electrons_per_atom": 1.6, "centre_eV": -5.25, "lower_mark_eV": -8.9, "upper_mark_eV": -1.0}, "Ga 4p": {"electrons_per_atom": 2.2, "centre_eV": -3.49, "lower_mark_eV": -8.5, "upper_mark_eV": -0.7}, "Sn 5s": {"electrons_per_atom": 1.6, "centre_eV": -7.02, "lower_mark_eV": -10.0, "upper_mark_eV": -2.2}, "Sn 5p": {"electrons_per_atom": 3.1, "centre_eV": -2.98, "lower_mark_eV": -7.2, "upper_mark_eV": -0.6}}, "states_at_the_fermi_level_per_eV_per_atom": 0.33, "mean_states_per_eV_per_atom_in_ranges_from_the_fermi_level": {"−1.5 to 0 eV": 0.42, "−0.3 to 0 eV": 0.41, "0 to 0.3 eV": 0.33, "0 to 1.5 eV": 0.38}, "shares_at_the_fermi_level_percent": {"Sn 5p": 49, "Ga 4p": 16, "Ga 4s": 8, "Sn 5s": 6, "the rest": 21}, "states_at_the_fermi_level_per_eV_per_atom_of_its_element": {"Ga 4s": 0.13, "Ga 4p": 0.26, "Sn 5s": 0.048, "Sn 5p": 0.41}}, "structure": {"cell": {"a": 4.573, "b": 16.399, "c": 6.116}, "sites": [["Mg", "4a", 0, 0.0976, 0], ["Mg", "4a", 0, 0.2989, 0.2315], ["Ga", "4a", 0, 0.102, 0.5089], ["Sn", "4a", 0, 0.3181, 0.7402], ["Sn", "4a", 0, 0.4958, 0.2645]], "relaxed_in": "r²SCAN", "starting_structure": "a calculated one from the Alexandria database"}, "ground_state": {"method": "r²SCAN", "program": "our DFT code", "energy_above_hull_meV_per_atom": 167, "magnetic_order": "none"}, "notes_on_the_results": {"notes": ["Within 1.5 eV of the Fermi level the density of states, per eV and atom and averaged over about 0.1 eV, is highest (0.46) at +1.05 eV. Within 1.5 eV of the Fermi level it is lowest (0.33) at the Fermi level."]}, "run_times": {"this_property": ["Our DFT code, r²SCAN single point with density of states (10 atoms, 384 k-points, 2,475-point k-mesh for the density of states): 59 s on 16 vCPUs (AMD EPYC)."]}}